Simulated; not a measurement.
{"formula": "Cs2PaCl6", "space_group": "P-3m1", "property": "relaxed structure and formation energy", "method": {"name": "r²SCAN+rVV10", "program": "dft", "known_error": "On compounds of Pa to Cm in our tests, with or without rVV10, it missed over 50 measured formation enthalpies by 0.07 to 0.08 eV per atom and 147 volumes by 2.2% on average. Its competing phases and elements may have used any of our builds. Put on one zero, their energies agreed within 0.13 meV per atom in nine of ten, but about one magnetic run in fifty ended in another state."}, "notes": ["A learned potential took the relaxation's first steps, and DFT finished it. No distortion of lower symmetry was looked for, except any that an order of spins or orbitals brings, so the crystal may be unstable against one.", "The values with spin–orbit coupling rest on a further run, with no atom moved and the spins started along c. All the others leave it out. With Pa to Cm we haven't tested the coupling's effect on the formation energy against measurement, and it can differ much between functionals and between programs.", "The hull is built from a list of measured and predicted phases of these elements, in the same method. Most of those were relaxed by a learned potential and then loosely by DFT, which in a few left the potential's cell as it was.", "In our tests the cohesive energies of Th to Cm missed by up to 1 eV per atom.", "The formation energy is relative to bcc Cs, tetragonal Pa and Cl₂ molecules.", "Our list of phases has no other structure of this formula, so none was compared.", "Few compounds of Pa have been made, so a missing competing phase is likelier than usual.", "A partly filled 5f shell has several states in r²SCAN, and a calculation can end in one that is up to 0.1 eV per atom above the lowest, with another gap and another ranking of the magnetic orders.", "The moments on protactinium are the spins alone, without the orbital moment, which opposes the spin and is usually as large or larger. The real moments on protactinium, and their order, may be quite different, or they may vanish.", "Protactinium has no stable isotope, so this crystal is radioactive.", "With spin–orbit coupling a gap in r²SCAN+rVV10 is usually too narrow, so it needn't be nearer the real one than the gap without.", "r²SCAN+rVV10 can choose the wrong magnetic order, or give one to a crystal that really has none."], "caution": "Some of these results are doubtful; see the notes after them.", "structure": {"cell": {"a": 7.47, "c": 5.975}, "sites": [["Cs", "2d", "1/3", "2/3", 0.2631], ["Pa", "1a", 0, 0, 0], ["Cl", "6i", 0.1703, 0.8297, 0.7555]], "relaxed_in": "r²SCAN+rVV10", "before_relaxation": {"source": "a calculated one, made by putting other elements into a structure from the Materials Project or the Crystallography Open Database and relaxing it with the learned potential PET-OMat", "space_group": "P-3m1", "cell": {"a": 7.752, "c": 6.193}, "sites": [["Cs", "2d", "1/3", "2/3", 0.2634], ["Pa", "1a", 0, 0, 0], ["Cl", "6i", 0.1652, 0.8348, 0.764]]}}, "values": {"formation_energy_eV_per_atom": -2.435, "energy_above_hull_meV_per_atom": 0, "cohesive_energy_eV_per_atom": 4.24, "band_gap_eV": 1.28, "gap_is_direct": true, "least_direct_gap_eV": 1.28, "density_g_per_cm3": 4.08, "volume_Å3_per_atom": 32.08, "magnetic_order": "ferromagnetic", "kind_of_order_is_decided_in_this_method": false, "net_moment_μB_per_formula_unit": 1.0, "formation_energy_with_spin_orbit_eV_per_atom": -2.433, "band_gap_with_spin_orbit_eV": 1.06, "dimensions_of_bonding": 3, "is_polar": false, "nearest_neighbours_Å": {"Pa–Cl": 2.64, "Cs–Cl": 3.62}, "neighbours": {"Cs": "12 Cl (3 at 3.62, 3 at 3.69 and 6 at 3.74 Å) [CsCl₁₂ anticuboctahedron]", "Pa": "6 Cl at 2.64 Å [PaCl₆ octahedron]", "Cl": "1 Pa at 2.64 Å and 4 Cs (1 at 3.62, 1 at 3.69 and 2 at 3.74 Å)"}, "lowest_mixture_of_other_formulas": [{"formula": "PaCl4", "space_group": "I4_1/amd", "share_of_atoms": 0.556, "formation_energy_eV_per_atom": -2.295, "structure_is_from": "the Materials Project"}, {"formula": "CsCl", "space_group": "Pm-3m", "share_of_atoms": 0.444, "formation_energy_eV_per_atom": -2.341, "structure_is_from": "the Materials Project"}], "energy_above_that_mixture_meV_per_atom": -119}, "notes_on_the_results": {"notes": ["Another state ties with parallel spins, which are shown by convention.", "The lowest orders that were compared lie within 1 meV per magnetic atom of each other, so in this method the crystal would order only below about 10 K, if at all, unless other pairs of spins couple more strongly.", "The relaxed crystal is itself among the listed phases, one built by analogy with a form of Cs₂UCl₆.", "The magnetic order is undecided, since the lowest states are too close to rank with confidence.", "The band gap is direct, at M. Both edges of the gap belong to the majority spin. The valence bands are as high at K, to within 0.01 eV. r²SCAN puts the filled 5f levels of protactinium too high and the empty ones too low, so the real gap may be much wider than r²SCAN's, as it was by 1.5 to 2 eV in our tests of three dioxides."]}, "run_times": {"relaxation_and_ground_state": ["r²SCAN+rVV10 single point, 5 runs: from 14 s (9 atoms, 36 k-points, light settings) to 21 s (18 atoms, 18 k-points, spin-polarised, light settings) on 4 vCPUs (Intel Xeon), summing to 85 s.", "r²SCAN+rVV10 single point, 5 runs (spin-polarised): from 8 s (18 atoms, 24 k-points, light settings) to 37 s (18 atoms, 144 k-points) on 16 vCPUs (Intel Xeon), summing to 81 s.", "r²SCAN+rVV10 relaxation (9 atoms, 36 k-points, spin-polarised, 5 steps): 9 s on 16 vCPUs (Intel Xeon).", "r²SCAN+rVV10 single point with band energies, 2 runs (9 atoms, 288 k-points, spin-polarised): 14 s (bands at 41 k-points) and 17 s (bands at 55 k-points) on 16 vCPUs (Intel Xeon).", "r²SCAN+rVV10 single point with band energies (9 atoms, 36 k-points, bands at 15 k-points, spin-polarised): 23 s on 4 vCPUs (Intel Xeon).", "r²SCAN+rVV10+SOC single point with band energies, 2 runs (9 atoms, 36 k-points): 16 s (with a search for the band edges over many further k-points) and 23 s (bands at 15 k-points) on 16 vCPUs (Intel Xeon).", "Together these used 50 vCPU-minutes."]}}